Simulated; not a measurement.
{"formula": "MgSiP2", "space_group": "I-42d", "property": "surface energy and band edges", "of": {"face": "(1 1 0)", "termination": "P, with MgSi at 0.17 Å beneath it as cut"}, "method": {"name": "r²SCAN on a slab, with HSE06 for the band edges that are marked so", "program": "dft", "known_error": "In our tests on ten faces, ionisation energies were on average 0.4 eV off in HSE06 and 0.8 in r²SCAN, and up to 1.1 and 1.7 too low (MgO), and seven faces' affinities 0.3 and 0.4 eV off on average, and up to 0.9 and 1.2; the surface energy is untested."}, "notes": ["The band edges are the crystal's own, and leave out the face's states in the gap.", "The cut breaks 4.8 Mg–P (2.54 Å) and 4.8 Si–P (2.25 Å) bonds per nm², for the two new faces together.", "The slab is bare and stoichiometric. A learned potential (PET-OMat) chose its cut and starting positions, from which r²SCAN relaxed it, with its middle held. A reconstruction may have been missed.", "The remaining notes are on the crystal's structure and ground state.", "The gap in r²SCAN is typically 20 to 30% too narrow, by our tests."], "structure": {"cell": {"a": 5.721, "c": 10.195}, "sites": [["Mg", "4a", 0, 0, 0], ["Si", "4b", 0, 0, 0.5], ["P", "8d", 0.2927, 0.25, 0.125]], "relaxed_in": "r²SCAN", "starting_structure": "a calculated one from the Open Quantum Materials Database", "slab": {"atoms": 40, "thickness_A": 20.2, "surface_cell": {"a": 6.51, "b": 6.51, "gamma": 103.1}}}, "values": {"surface_energy_J_per_m2": 0.9, "ionisation_energy_eV": 5.64, "electron_affinity_eV": 4.02, "ionisation_energy_hse06_eV": 5.9, "electron_affinity_hse06_eV": 3.9, "gap_at_face_eV": 1.41, "empty_surface_states_below_conduction_bottom_eV": 0.21, "tensile_surface_stress_averaged_over_directions_N_per_m": 0.9, "outer_atoms_move_out_from_slab_middle_A": {"P": 0.23}}, "ground_state": {"method": "r²SCAN", "program": "dft", "energy_above_hull_meV_per_atom": 0, "magnetic_order": "none"}, "run_times": {"this_property": ["The learned potential PET-OMat, first guess at the structure, which DFT may not use (8 atoms): 16 s on 4 vCPUs (AMD EPYC).", "The learned potential PET-OMat, screening and relaxations of candidate slabs, 3 runs (at most 128 atoms): from 61 s (1 face) to 6.4 min (13 faces) on 16 vCPUs (AMD EPYC), summing to 8.9 min.", "r²SCAN relaxation in a fixed cell, 7 runs (cell with vacuum): from 21 s (24 atoms, 9 k-points, 4 steps) to 14 min (80 atoms, 12 k-points, 5 steps) on 16 vCPUs, summing to 26 min.", "r²SCAN single point, 11 runs: from 5 s (8 atoms, 80 k-points) to 44 s (8 atoms, 1,170 k-points) on 4 vCPUs (AMD EPYC), summing to 3.8 min.", "r²SCAN single point, 15 runs: from 14 s (48 atoms, 6 k-points, cell with vacuum) to 8.1 min (80 atoms, 54 k-points, cell with vacuum) on 16 vCPUs, summing to 23 min.", "r²SCAN single point with band energies, 3 runs (cell with vacuum): from 50 s (40 atoms, 16 k-points, bands at 20 k-points) to 5.0 min (80 atoms, 15 k-points, bands at 17 k-points) on 16 vCPUs, summing to 10 min.", "r²SCAN single point with band energies (8 atoms, 75 k-points, bands at 1 k-point): 4 s on 4 vCPUs (AMD EPYC).", "HSE06 single point with band energies (8 atoms, 75 k-points, bands at 3 k-points): 37 s on 16 vCPUs (Intel Xeon).", "HSE06 single point, 3 runs (cell with vacuum): from 59 s (24 atoms, 4 k-points) to 6.7 min (48 atoms, 6 k-points) on 16 vCPUs (AMD EPYC), summing to 11 min.", "Together these used 22 vCPU-hours.", "These runs were for 6 cuts of its faces together."]}}